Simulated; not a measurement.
{"formula": "MgFeP2O7", "space_group": "P-1", "property": "refractive index and optical absorption", "method": {"name": "r²SCAN+U by independent particles, moved to HSE06's gap, without excitons, local fields, phonons or spin–orbit coupling", "program": "dft", "known_error": "We have no test on magnets, and in our tests on 54 other crystals with direct gaps over 1.2 eV, it missed the refractive index measured below the gap by 3% on average."}, "notes": ["In a magnet one shift for all transitions is crude, and those within an ion's own shell, which colour many such crystals, are missing.", "The onsets share the error of HSE06's gap. In our tests on 44 magnetic insulators of 3d metals, HSE06 missed the measured gap, mostly an edge of absorption, by 0.7 eV on average, and was usually too wide.", "The remaining notes are on the crystal's structure and ground state.", "In our tests on oxides, the gap in r²SCAN with a U missed measured ones by 0.5 eV on average, and was about as often too wide as too narrow.", "r²SCAN+U can choose the wrong magnetic order, or give one to a crystal that really has none."], "caution": "Some of these results are doubtful; see the notes after them.", "values": {"refractive_index_at_long_wavelengths": 1.67, "electronic_permittivity": 2.8, "refractive_index_at_589_nm": 1.69, "refractive_index_at_589_nm_by_polarisation": {"at 42° from c": 1.67, "at 55° from a": 1.69, "at 30° from b": 1.7}, "birefringence_at_long_wavelengths": 0.035, "birefringence_at_589_nm": 0.038, "abbe_number": 66, "onset_of_direct_absorption_at_1_per_μm_eV": 5.57, "onset_above_band_gap_eV": 1.25, "onset_of_direct_absorption_at_10_per_μm_eV": 6.71, "direct_absorption_at_589_nm_per_μm": 0, "efficiency_of_an_ideal_solar_cell_0.5_μm_thick_by_direct_absorption_percent": 0.0}, "structure": {"cell": {"a": 5.495, "b": 6.365, "c": 7.343, "alpha": 82.12, "beta": 86.42, "gamma": 72.25}, "sites": [["Mg", "2i", 0.1707, 0.3442, 0.3487], ["Fe", "2i", 0.2384, 0.8435, 0.8028], ["P", "2i", 0.2763, 0.8016, 0.3879], ["P", "2i", 0.3067, 0.3182, 0.908], ["O", "2i", 0.1092, 0.649, 0.4314], ["O", "2i", 0.1245, 0.0422, 0.3309], ["O", "2i", 0.1406, 0.549, 0.8294], ["O", "2i", 0.1918, 0.1356, 0.8887], ["O", "2i", 0.3892, 0.3145, 0.1029], ["O", "2i", 0.4319, 0.7201, 0.2084], ["O", "2i", 0.4577, 0.7785, 0.544]], "relaxed_in": "r²SCAN+U (U = 2.5 eV on Fe)", "starting_structure": "a calculated one from the Materials Project"}, "ground_state": {"method": "r²SCAN+U", "program": "dft", "energy_above_hull_meV_per_atom": 0, "magnetic_order": "antiferromagnetic"}, "notes_on_the_results": {"notes": ["Every transition is moved up by 0.71 eV, which makes the least direct gap 4.32 eV, as in HSE06. That is also its band gap.", "The transition across r²SCAN+U's least direct gap is forbidden or nearly so: its Kane energy 2|p|²/m is under 0.01 eV. The first transition at that point whose mean Kane energy is 1 eV or more lies 2.77 eV higher.", "Direct absorption that is under 1 per μm, but can still matter in a thick piece, begins at the least direct gap of 4.32 eV.", "Some polarisation reaches 1 per μm at 4.69 eV, but from 4.74 to 5.53 eV none does, and only at 6.28 eV do they all. The first polarisation lies at 41° from c and the last at 40° from a, 89° apart. In between, the strongest absorption falls back to 0.00 per μm, at 4.89 eV.", "A weaker band lies below the main absorption, and the onset at 1 per μm may be either's."]}, "run_times": {"this_property": ["HSE06 single point with band energies (44 atoms, 12 k-points, bands at 6 k-points, spin-polarised): 88 s on 16 vCPUs (AMD EPYC).", "r²SCAN+U single point with independent-particle optics, 2 runs (44 atoms, 84 k-points, spin-polarised): 1.8 min (1 k-point for the optics, 89 empty bands) and 47 min (133 empty bands) on 16 vCPUs (AMD EPYC).", "Together these used 13 vCPU-hours."]}}